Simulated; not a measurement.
{"series": "The size of Mg on a site of Ti in metals", "what_changes": "the host", "about": "These values are gathered from the members' own records, and the series may have further members that aren't given here. A pair of members is compared in the methods that have both. The methods disagree on it if two put it in opposite orders, each by more than any stated margin, and it's otherwise too close to tell if one is within that margin. Signs are counted likewise. A percentage is null where the mean size is within the margin. Agreement between methods doesn't show that they're right.", "quantities": [{"quantity": "the relaxation volume, in Å³", "methods_and_checks": ["Plane-wave PAW DFT, from supercells' stresses, with each method on its own lattice. On about 4×4×4 k-points the main method (PBEsol, or RPBE in Fe, Co and Ni) missed 63 measured volumes of solutes and vacancies in elemental metals by just over 25% of their mean size on average, with every clear sign right, which narrowly fails a mark that was set beforehand. It was worst in iron and for both vacancies that were checked, whose contractions came out about twice the measured ones. No compound was checked. The series' departures from straight lines depend on the k-mesh, and are unsure."], "members": [{"member": "C54 TiSi2", "PBEsol": 5.4, "r²SCAN": 5.6, "RPBE": 5.9}, {"member": "rock-salt TiC", "PBEsol": 2.7, "r²SCAN": 2.7, "RPBE": 3.0}], "agreement": {"margin": 0.7, "all methods": {"on_each_member's_sign": {"agree": 2, "disagree": 0}, "on_each_pair's_order": {"agree": 1, "disagree": 0}}, "r²SCAN against PBEsol": {"on_each_member's_sign": {"agree": 2, "disagree": 0}, "on_each_pair's_order": {"agree": 1, "disagree": 0}, "mean_difference": 0.1, "mean_absolute_difference_as_percent_of_the_mean_size": 2.5, "mean_absolute_difference_in_changes_between_members_as_percent_of_their_mean_size": 7.4}, "RPBE against PBEsol": {"on_each_member's_sign": {"agree": 2, "disagree": 0}, "on_each_pair's_order": {"agree": 1, "disagree": 0}, "mean_difference": 0.4, "mean_absolute_difference_as_percent_of_the_mean_size": 9.9, "mean_absolute_difference_in_changes_between_members_as_percent_of_their_mean_size": 7.4}}}]}